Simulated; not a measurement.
{"formula": "BiTeO4", "space_group": "C2", "property": "vacancy", "of": {"defect": "O vacancy", "site": ["O", "4c", 0.0685, 0.767, 0.4058], "charge": 0}, "method": {"name": "r²SCAN supercell, relaxed in a fixed cell", "program": "dft", "known_error": "In 25 pure metals the vacancy's energy was 0.3 eV from the measured one on average and up to 1.1 eV off, and O's in twelve oxides 0.8 eV and up to 1.9; no alloy or metallic compound was checked, and of magnetic compounds only two oxides, whose O vacancies were 0.3 and 0.9 eV too high."}, "notes": ["It is in a supercell of 72 atoms that repeats every 10.3 Å.", "In the compound the chemical potential of O is at most its element's, and wherever it is lower, the vacancy costs less by as much.", "Only the neutral defect was calculated, though in a crystal with a gap a charged one may cost less.", "An element's sites are numbered in the order in which the structure lists them.", "The values leave out spin–orbit coupling.", "The remaining notes are on the crystal's structure and ground state.", "With spin–orbit coupling a gap in r²SCAN is usually too narrow, so it needn't be nearer the real one than the gap without."], "structure": {"cell": {"a": 12.788, "b": 5.608, "c": 10.306, "beta": 114.56}, "sites": [["Bi", "2a", 0, 0, 0], ["Bi", "2b", 0, 0.0673, 0.5], ["Bi", "4c", 0.2251, 0.5085, 0.0986], ["Te", "4c", -0.0006, 0.552, 0.2493], ["Te", "4c", 0.2328, 0.6301, 0.6354], ["O", "4c", 0.0685, 0.767, 0.4058], ["O", "4c", 0.0784, 0.331, 0.9065], ["O", "4c", 0.1003, 0.6675, 0.1662], ["O", "4c", 0.0989, 0.3019, 0.3584], ["O", "4c", 0.1033, 0.7924, 0.874], ["O", "4c", 0.111, 0.4527, 0.6699], ["O", "4c", 0.1833, 0.9416, 0.6541], ["O", "4c", 0.1849, 0.148, 0.1585]], "relaxed_in": "r²SCAN", "starting_structure": "a calculated one from the Alexandria database"}, "values": {"formation_energy_with_its_atom_put_in_its_element_eV": 1.8, "the_same_with_no_atom_moved_eV": 3.28, "element_as": "O₂ molecules", "change_of_net_moment_muB": 0.0}, "ground_state": {"method": "r²SCAN", "program": "dft", "energy_above_hull_meV_per_atom": 0, "magnetic_order": "none"}, "notes_on_the_results": {"notes": ["Of the sites that DFT relaxed, the cheapest is O1.", "Relaxing moves the nearest atoms: 1 Te by 0.06 Å inwards; 1 Bi by 0.38 Å outwards. The only distance that shortens by 0.4 Å or more, to under 3.6 Å, is Bi–O, from 2.64 to 2.23 Å.", "The crystal's gap in r²SCAN is 3.00 eV, and the vacancy leaves 2.0 electrons in it, about 0.3 eV above the valence band.", "A learned potential (PET-OMat) gave DFT its first guesses, and found no other low minimum by pushing the atoms around this vacancy. From the undistorted crystal, DFT reached the same energy. Also relaxed: O4, 0.19 eV higher (its largest move is Te's 0.24 Å and its highest filled level lies about 0.4 eV above the valence band); O5, 0.46 eV higher (its largest move is O's 0.28 Å and its highest filled level lies about 0.5 eV above the valence band); O2, 0.53 eV higher (its largest move is Bi's 0.42 Å, its shortest new contact is Bi–O at 2.99 Å and its highest filled level lies about 0.4 eV above the valence band); O6, 0.71 eV higher; O3, 0.80 eV higher; O7, 1.01 eV higher. A further site was relaxed only with that potential, which puts O8 higher, though it can misrank them.", "The remaining notes are on the crystal's structure and ground state.", "Without spin–orbit coupling, a wide gap in r²SCAN of an oxide of Bi is typically within about 10% of the measured edge of absorption."]}, "run_times": {"this_property": ["The learned potential PET-OMat, relaxations of a supercell with a vacancy (71 atoms, 8 defect positions): 1.9 min on 16 vCPUs (AMD EPYC).", "r²SCAN relaxation in a fixed cell, 11 runs (9 k-points): from 39 s (72 atoms, 6 steps) to 70 s (71 atoms, 12 steps) on 16 vCPUs (AMD EPYC), summing to 10 min.", "r²SCAN single point, 29 runs: from 12 s (24 atoms, 81 k-points) to 63 s (71 atoms, 3×3×3 k-mesh) on 16 vCPUs (AMD EPYC), summing to 19 min.", "r²SCAN single point (24 atoms, 27 k-points): 16 s on 4 vCPUs (AMD EPYC).", "Together these used 8.3 vCPU-hours.", "Its runs, timed or not, include those on the perfect crystal, but not any shared ones behind its element's energy."]}}